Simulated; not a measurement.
{"subject": "Segregation of Ge in place of Al to the (211) twin boundary of CuAl2 (θ phase)", "series": ["Guests in place of Al at the (211) twin boundary of CuAl2 (θ phase), in which the guest changes", "Ge in place of Al at the grain boundaries of CuAl2 (θ phase), in which the boundary changes"], "method": "Plane-wave PAW r²SCAN, at a cutoff of 450 eV, with no spin–orbit coupling, zero-point energy or entropy. The periodic cell has 144 sites and one guest for every 0.74 nm² of the boundary, 8.4 Å from its images. Its size is fixed, and its second boundary, whose atoms are held, is 14.1 Å away. The learned potential PET-MAD proposed forms at the boundary from 71 starts. r²SCAN relaxed 12 of those forms, mostly the likeliest to be lowest. The perfect crystal, in a cell of 96 sites, was searched likewise. Throughout, the perfect crystal included, the guest replaces one Al atom. It may prefer another sort of site, which isn't compared here. A guest beside a vacancy wasn't tried, and a large one may lie lower there. Relaxations ran to 0.015 eV/Å, looser than the program's default, on 5 k-points with a Gaussian smearing of 0.25 eV. Each energy is a single point on 27 k-points, at a smearing of 0.15 eV, with a search for lower electronic states, extrapolated to no smearing. In those the program solves a few k-points and interpolates to the rest, which isn't its default, and the search's trials take a coarser mesh. The other cells' meshes are about as dense. The other methods are such single points on r²SCAN's lowest structures, scaled to their own volume of CuAl2: PBEsol (360 eV, lengths × 1.0011) and RPBE (360 eV, lengths × 1.0199). Neighbours are an element's atoms up to 1.25 times as far as its nearest. A segregation energy is a form's energy less that of the guest's lowest form in the perfect crystal, so a negative one means that the boundary binds it. Whether the guest would dissolve or precipitate isn't tested.", "known_errors": "In our tests on 6 cases in conducting compounds, twice the area moved the lowest segregation energy by 0.03 eV on average (3% of the mean size, and at most 0.05 eV), and the change in the work of separation by 0.02 eV on average (2% of the mean size, and at most 0.03 eV). Harder searches on other potentials found a form over 0.05 eV lower, in the bulk or at the boundary, in 1 of 20 random cases, and on the faces in 1 of 20. The wider cells were of NiAl, RuAl and TiN, the searches were in those, ZrN and TaN, and neither had a silicide or an antisite.", "lab_check": "Too few measurements could be compared to pass or fail our segregation energies in conducting compounds. Against the only one, a loosely measured free energy in NiAl, r²SCAN bound the guest too strongly, by 438% of the measured size.", "clean_boundary": {"method": "r²SCAN", "crystal": "θ phase", "disorientation_deg": 68.16, "energy_J_m2": 0.283, "excess_volume_A": -0.0, "work_of_separation_J_m2": 2.2, "roomiest_hole_radius_A": 2.11, "roomiest_hole_radius_in_the_bulk_A": 1.85, "repeat_in_coincidence_cells": 1, "found_by": "A search of 873 trials on interatomic potentials, ranked by the learned PET-MAD, varied the grains' slide, the boundary's number of atoms and its repeat, at the crystal's composition. r²SCAN relaxed the lowest candidates, and this is the lowest of those that ended soundly, or the simplest that ties with it."}, "in_the_perfect_crystal": [{"form": "in place of Al", "r²SCAN": {"site_without_the_guest": {"neighbours": "4 Cu at a mean 2.56 Å and 11 Al at a mean 3.04 Å", "Voronoi_volume_A3": 15.6}, "guest_to_neighbours_A": {"Cu": [2.57, 2.57, 2.57, 2.57], "Al": [2.6, 2.88, 2.88, 3.08, 3.08, 3.08, 3.09, 3.21, 3.22]}, "guest_Voronoi_volume_A3": 15.7, "largest_move_of_the_host_A": 0.05, "guest_Bader_charge_e": -0.66}}], "at_the_boundary": [{"form": "in place of Al, 1.0 Å from the plane (the tightest site)", "such_places_per_nm2": 2.71, "r²SCAN": {"site_without_the_guest": {"neighbours": "3 Cu at a mean 2.49 Å and 10 Al at a mean 2.94 Å", "Voronoi_volume_A3": 15.2}, "guest_to_neighbours_A": {"Cu": [2.46, 2.49, 2.56], "Al": [2.66, 2.68, 2.69, 2.84, 2.91, 3.06, 3.15, 3.19, 3.29, 3.32]}, "guest_Voronoi_volume_A3": 15.4, "largest_move_of_the_host_A": 0.11, "guest_Bader_charge_e": -1.08, "segregation_energy_eV": -0.02}}, {"form": "in place of Al, 0.7 Å from the plane", "such_places_per_nm2": 2.71, "r²SCAN": {"site_without_the_guest": {"neighbours": "4 Cu at a mean 2.59 Å and 9 Al at a mean 2.95 Å", "Voronoi_volume_A3": 15.4}, "guest_to_neighbours_A": {"Cu": [2.49, 2.55, 2.74, 2.77], "Al": [2.61, 2.67, 2.67, 2.91, 3.14, 3.15, 3.18, 3.18]}, "guest_Voronoi_volume_A3": 15.9, "largest_move_of_the_host_A": 0.17, "guest_Bader_charge_e": -1.06, "segregation_energy_eV": -0.02}}, {"form": "in place of Al, 1.0 Å from the plane", "such_places_per_nm2": 2.71, "r²SCAN": {"site_without_the_guest": {"neighbours": "3 Cu at a mean 2.50 Å and 10 Al at a mean 3.01 Å", "Voronoi_volume_A3": 16.0}, "guest_to_neighbours_A": {"Cu": [2.44, 2.48, 2.63], "Al": [2.62, 2.71, 2.92, 2.96, 3.02, 3.11, 3.13, 3.22, 3.25]}, "guest_Voronoi_volume_A3": 16.2, "largest_move_of_the_host_A": 0.11, "guest_Bader_charge_e": -0.68, "segregation_energy_eV": 0.0}}, {"form": "in place of Al, 1.5 Å from the plane", "such_places_per_nm2": 2.71, "r²SCAN": {"site_without_the_guest": {"neighbours": "4 Cu at a mean 2.63 Å and 10 Al at a mean 2.96 Å", "Voronoi_volume_A3": 15.4}, "guest_to_neighbours_A": {"Cu": [2.54, 2.54, 2.67, 2.87], "Al": [2.59, 2.76, 2.78, 2.91, 2.95, 3.02, 3.14, 3.17]}, "guest_Voronoi_volume_A3": 15.6, "largest_move_of_the_host_A": 0.09, "guest_Bader_charge_e": -0.88, "segregation_energy_eV": 0.01}}, {"form": "in place of Al, 1.4 Å from the plane (the roomiest site)", "such_places_per_nm2": 2.71, "r²SCAN": {"site_without_the_guest": {"neighbours": "3 Cu at a mean 2.57 Å and 10 Al at a mean 3.00 Å", "Voronoi_volume_A3": 16.5}, "guest_to_neighbours_A": {"Cu": [2.51, 2.61, 2.64], "Al": [2.66, 2.81, 2.92, 2.95, 2.96, 3.08, 3.08, 3.14, 3.28, 3.32]}, "guest_Voronoi_volume_A3": 16.8, "largest_move_of_the_host_A": 0.13, "guest_Bader_charge_e": -0.71, "segregation_energy_eV": 0.03}}, {"form": "in place of Al, 1.7 Å from the plane", "such_places_per_nm2": 2.71, "r²SCAN": {"site_without_the_guest": {"neighbours": "4 Cu at a mean 2.55 Å and 10 Al at a mean 3.01 Å", "Voronoi_volume_A3": 15.6}, "guest_to_neighbours_A": {"Cu": [2.53, 2.54, 2.57, 2.67], "Al": [2.61, 2.8, 2.85, 2.89, 3.09, 3.11, 3.17, 3.26]}, "guest_Voronoi_volume_A3": 15.9, "largest_move_of_the_host_A": 0.2, "guest_Bader_charge_e": -0.71, "segregation_energy_eV": 0.03}}], "lowest_form": {"segregation_energy_eV": {"r²SCAN": -0.02, "PBEsol": 0.0, "RPBE": 0.01}, "agreement": "In r²SCAN, PBEsol and RPBE the value is within 0.05 eV of zero."}, "cohesion": {"method": "The cell is parted at the weakest cut that was found for the clean boundary (others may be as weak) by 13 Å of vacuum, with a dipole correction, and relaxed. The change in the work of separation is the guest's energy on the faces less that in its lowest form at the boundary (Rice and Wang's measure), so a positive one strengthens it and a negative one embrittles it. This is ideal brittle parting, with no plasticity, and it matters only as far as the guest gathers there. r²SCAN relaxed 5 of the potential's forms on the faces.", "lab_check": "Too few measurements could be compared to pass or fail our changes to cohesion in conducting compounds. r²SCAN had the right sign for 0 of 2 guests that mechanical tests find to strengthen NiAl's boundaries, or for 2 of 2 with the guest left where the cut finds it. No other compound was checked.", "with_the_guest_in_its_lowest_form_on_or_just_under_either_face": {"form": "in place of Al, 0.2 Å beneath the outermost plane of a face that ends in Al and Cu", "r²SCAN": {"site_without_the_guest": {"neighbours": "2 Cu at a mean 2.51 Å and 6 Al at a mean 2.84 Å"}, "guest_to_neighbours_A": {"Cu": [2.55, 2.55], "Al": [2.65, 2.65, 2.94, 2.97, 3.1, 3.11]}, "largest_move_of_the_host_A": 0.27, "guest_Bader_charge_e": -0.82, "change_in_work_function_eV": 0.07, "segregation_energy_eV": -0.42}, "change_in_work_of_separation_eV_per_guest": {"r²SCAN": -0.4, "PBEsol": -0.34, "RPBE": -0.4}, "at_this_coverage": {"r²SCAN": {"J_m2": -0.09, "percent_of_the_clean_work": -3.9}}, "agreement": "The methods agree on the sign. In r²SCAN, PBEsol and RPBE it lowers the work of separation of the boundary. They span 0.06 eV, or 15% of the largest."}, "with_the_guest_left_where_that_cut_finds_it": "the same form"}, "structure": {"about": "The lowest form at the boundary, relaxed in r²SCAN, in Å, from the guest outwards. The boundary is normal to z.", "cell": [[6.84, -4.802, 0.0], [1.689, 9.603, 0.0], [0.0, 0.0, 28.107]], "atoms": "Ge 0.00 0.00 0.00; Cu 1.38 -1.50 -1.39; Cu -0.83 -1.02 2.12; Cu -2.33 0.50 0.93; Al -1.71 1.22 -1.63; Al 1.47 2.09 0.80; Al 1.52 0.94 -2.02; Al 0.66 -2.64 0.78; Al -0.98 -1.49 -2.29; Al 2.97 -0.41 0.63; Al -2.43 -1.95 0.45; Al 1.49 -0.18 2.81; Al -1.53 2.88 0.43; Al -0.86 1.45 2.86; Al -0.11 3.35 -2.26; Cu 3.00 -2.84 -0.19; Cu 2.22 3.30 -1.35; Cu 0.66 -2.50 3.32; Cu 3.80 1.91 -0.18; Cu 0.00 3.73 2.16; Cu 1.51 2.28 3.34; Al -0.07 1.01 -4.21; Al 0.64 -3.87 -1.93; Cu -2.43 0.13 -3.69; Al -3.91 -0.87 -1.96; Al 1.40 -1.58 -3.93; Al -3.15 -0.66 3.11; Al -1.67 -3.36 2.79; Al 3.01 -2.80 2.36; Al 0.86 4.77 0.12; Al -0.82 -0.97 4.70; Cu 3.75 1.70 -2.65; Al 3.86 1.99 2.37; Cu 2.88 -3.12 -2.64; Cu -0.94 -1.32 -4.85; Al -3.08 3.95 -1.97; Cu 3.04 0.84 4.52; Al 2.91 0.52 -4.69; Al 2.25 3.22 -3.93; Cu -1.46 5.29 0.94; Al 0.68 1.14 5.46; Al 2.07 -5.20 0.58; Al -2.43 2.62 -4.40; Al -2.31 4.13 3.13; Al -0.90 -3.80 -4.21; Al 0.63 -4.99 2.78; Al 2.17 -1.50 5.17; Al -2.33 1.69 5.06; Al -3.27 -2.19 -4.41; Cu -0.09 3.49 -4.84; Al 0.03 3.82 4.72; Al -0.87 5.99 -1.59; Cu -1.58 4.93 -3.69; Cu 2.18 -3.96 4.50; Cu -3.16 -0.64 5.66; Cu 1.40 2.05 -6.06; Al -0.17 -3.65 5.45; Al 2.06 -4.28 -4.68; Cu 0.56 -2.76 -6.05; Al 0.57 -0.29 -6.66; Al -3.15 -3.11 5.03; Al -2.42 0.22 -6.25; Cu -1.66 -2.11 6.84; Cu -0.81 2.69 6.85; Cu -2.31 4.17 5.68; Al -0.94 2.35 -6.99; Al 2.90 -1.91 -6.60; Al 0.69 -1.26 7.40; Al -1.78 -2.45 -6.99; Al -1.65 0.36 7.46; Al 3.04 0.91 7.08; Cu 2.91 0.57 -7.22; Cu 0.69 1.21 8.01; Al -1.58 5.02 -6.25; Al 1.33 -6.30 5.16; Al 1.54 3.54 7.40; Al 2.19 -3.89 7.06; Al -0.28 -5.09 -6.66; Cu 2.07 -4.23 -7.22; Cu -0.15 -3.59 8.00; Al -0.92 -0.04 -8.89; Al -4.00 -1.76 7.80; Al -3.16 3.04 7.81; Al 1.42 2.12 -8.60; Al 0.58 -2.68 -8.60; Cu -3.27 -0.90 -8.39; Al -0.80 5.17 7.46; Cu 2.18 -0.23 9.22; Cu -2.43 3.90 -8.39; Al 2.07 -0.56 -9.34; Al 2.05 -6.70 -6.60; Al -3.27 1.58 -9.02; Al -1.65 -2.07 9.37; Al -0.81 2.73 9.38; Cu -0.93 2.43 -9.55; Cu -1.78 -2.38 -9.55; Al -0.07 4.76 -8.89; Al -0.15 0.03 10.14; Al -3.17 0.64 9.65; Al 1.30 -2.56 9.86; Al 2.15 2.24 9.86; Cu 1.34 -5.03 9.21; Cu 0.58 0.97 -10.71; Al 1.23 -5.37 -9.34; Cu -4.00 -1.68 10.36; Al 0.70 4.84 10.13; Cu -3.16 3.12 10.36; Al -2.43 6.38 -9.02; Al -2.32 5.44 9.66; Al -0.22 -1.36 -11.27; Cu -0.27 -3.83 -10.71; Al -3.27 -0.87 -10.94; Cu -1.64 1.57 11.42; Al 2.93 1.83 -11.24; Al 0.62 3.44 -11.27; Al 2.09 -2.97 -11.24; Al -2.43 3.93 -10.94; Al -1.77 1.27 -11.69; Al 2.21 -0.10 11.80; Cu 2.10 -0.49 -11.89; Cu -2.48 -3.24 11.42; Al -2.51 -0.69 12.08; Al 0.60 2.31 12.14; Al -0.24 -2.50 12.14; Al -2.62 -3.53 -11.69; Cu -0.14 -0.07 12.70; Al 1.36 -4.90 11.80; Al -1.67 4.11 12.08; Al 2.95 -2.75 12.43; Cu 1.26 -5.29 -11.89; Al 3.80 2.05 12.43; Al 0.58 1.10 -13.25; Cu 0.71 4.73 12.70; Al -1.69 -1.15 -13.46; Al -0.27 -3.70 -13.25; Cu -3.28 2.77 -13.13; Cu -4.12 -2.03 -13.13; Al -0.84 3.66 -13.46; Cu -1.76 1.30 13.87; Al 1.23 -1.53 -13.93; Al 3.60 0.41 -13.63; Al 2.08 3.27 -13.93; Cu -2.60 -3.50 13.87; Al 2.76 -4.40 -13.63"}, "run_times": ["relaxations with the learned potential PET-MAD, which propose the guest's sites, 3 runs (96 to 144 atoms): 61 to 237 s each on 16 vCPUs (AMD EPYC).", "r²SCAN relaxation, 23 runs (96 to 144 atoms): 84 to 669 s each on 8 vCPUs (AMD EPYC, Intel Xeon).", "r²SCAN single point, with a search for lower electronic states, in the DFT code, 2 runs (96 atoms): 375 to 386 s each on 8 vCPUs (AMD EPYC).", "PBEsol stresses of the perfect crystal, for its lattice, in the DFT code (6 atoms): 51 s on 16 vCPUs (AMD EPYC).", "PBEsol single point, with a search for lower electronic states, in the DFT code, 2 runs (96 atoms): 106 to 158 s each on 8 vCPUs (AMD EPYC).", "RPBE stresses of the perfect crystal, for its lattice, in the DFT code (6 atoms): 49 s on 16 vCPUs (AMD EPYC).", "RPBE single point, with a search for lower electronic states, in the DFT code, 2 runs (96 atoms): 114 to 138 s each on 8 vCPUs (AMD EPYC).", "r²SCAN single point, with a search for lower electronic states, in the DFT code (144 atoms): 36 s on one H100.", "r²SCAN single point, with a search for lower electronic states, in the DFT code, 8 runs (144 atoms): 529 to 1,615 s each on 16 vCPUs (AMD EPYC, Intel Xeon).", "PBEsol single point, with a search for lower electronic states, in the DFT code, 2 runs (144 atoms): 237 to 363 s each on 16 vCPUs (AMD EPYC, Intel Xeon).", "PBEsol single point, with a search for lower electronic states, in the DFT code (144 atoms): 15 s on one H200.", "RPBE single point, with a search for lower electronic states, in the DFT code, 2 runs (144 atoms): 374 to 827 s each on 16 vCPUs (AMD EPYC, Intel Xeon).", "RPBE single point, with a search for lower electronic states, in the DFT code (144 atoms): 18 s on one H200.", "r²SCAN single point, with a search for lower electronic states, in the DFT code (144 atoms): 44 s on one H200.", "PBEsol single point, with a search for lower electronic states, in the DFT code (144 atoms): 22 s on one H100.", "RPBE single point, with a search for lower electronic states, in the DFT code (144 atoms): 27 s on one H100."]}